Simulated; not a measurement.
{"formula": "ZnGa2S4", "space_group": "I-4", "property": "lattice thermal conductivity", "of": {"temperature_K": 300}, "method": {"name": "the phonons' Boltzmann equation with three-phonon, four-phonon and isotope scattering, and wave-like tunnelling between branches, on forces from r²SCAN", "program": "The DFT code, phono3py 4.13 and FourPhonon 1.3, with our own scripts for the force constants", "known_error": "In our test of r²SCAN near 300 K on 44 crystals that are bonded in three dimensions, it lay typically 13% above single crystals' measured values and 50% above polycrystals', and one in ten was off by a factor of 2."}, "notes": ["The crystal is taken as perfectly ordered, and any mixing of its elements on one kind of site, as in a solid solution, would usually lower the conductivity, and greatly if their masses differ widely.", "The conductivity is a mean over directions, for the perfect lattice as it is at 0 K, whether or not that survives to this temperature.", "The force constants were fitted to the forces in 206 randomly displaced supercells, with Born charges found by perturbation theory with r²SCAN.", "The strongest bonds set the cubic forces' share, which says little of a loosely held atom.", "The carriers' medians are weighted by the heat that each mode carries, and that of the free path needn't be the product of the other two. These medians follow whichever modes still carry the heat, so more scattering can raise them.", "Branches are counted from the lowest at each wavevector.", "The phonons' mesh has 1,694 wavevectors, and a listed mode's share of the heat is that of all its equivalent wavevectors together. The modes nearest Γ also stand for the longer waves that the mesh misses, so their shares, and those of the lowest frequencies, depend on the mesh.", "The grains' walls are taken to scatter every phonon. The values by axis within one grain have the bulk crystal's tunnelling.", "An element's sites are numbered in the order in which the structure lists them.", "Wavevectors q are in the reciprocal axes of the conventional cell.", "The remaining notes are on the crystal's structure and ground state.", "The gap in r²SCAN is typically 20 to 30% too narrow, by our tests."], "values": {"conductivity_W_per_m_K": 15, "conductivity_by_axis_W_per_m_K": {"a": 14, "b": 14, "c": 18}, "isotopically_pure_conductivity_W_per_m_K": 16, "conductivity_in_100_nm_grains_W_per_m_K": 6.0, "conductivity_by_axis_within_one_100_nm_grain_W_per_m_K": {"a": 5.4, "b": 5.4, "c": 7.2}, "frequency_below_which_heat_is_carried_in_100_nm_grains_cm-1": {"50%": 64, "90%": 104}, "percent_of_heat_by_the_lowest_three_branches_in_100_nm_grains": 86, "lattice_thermal_diffusivity_mm2_per_s": 8.7, "isochoric_heat_capacity_MJ_per_m3_K": 1.76, "heat_carriers": {"median_free_path_nm": 180, "median_speed_km_per_s": 2.9, "median_lifetime_ps": 57, "percent_of_heat_capacity_that_carries_half_the_heat": 0.97}, "frequency_below_which_heat_is_carried_cm-1": {"50%": 50, "90%": 84}, "percent_of_heat_by_frequency_cm-1": {"0 to 20": 9, "20 to 40": 27, "40 to 60": 29, "60 to 80": 24, "80 to 100": 6, "100 to 120": 3, "over 120": 2}, "percent_of_heat_by_branch": {"1": 35, "2": 28, "3": 31, "4": 2, "5": 1, "6": 1, "7 to 21": 2}, "modes_that_carry_the_most_heat": [{"branch": 3, "at": "q = (1/11, 0, 0)", "equivalent_wavevectors": 4, "frequency_cm-1": 25, "speed_km_per_s": 4.3, "lifetime_ps": 230, "percent_of_heat": 3.8}, {"branch": 3, "at": "q = (1/11, 0, 1/7)", "equivalent_wavevectors": 8, "frequency_cm-1": 37, "speed_km_per_s": 4.9, "lifetime_ps": 110, "percent_of_heat": 3.7}, {"branch": 1, "at": "q = (1/11, 0, 1/7)", "equivalent_wavevectors": 8, "frequency_cm-1": 17, "speed_km_per_s": 2.3, "lifetime_ps": 320, "percent_of_heat": 2.4}, {"branch": 3, "at": "q = (0, 0, 1/7)", "equivalent_wavevectors": 2, "frequency_cm-1": 21, "speed_km_per_s": 4.6, "lifetime_ps": 310, "percent_of_heat": 2.1}, {"branch": 2, "at": "q = (1/11, 0, 0)", "equivalent_wavevectors": 4, "frequency_cm-1": 19, "speed_km_per_s": 3.3, "lifetime_ps": 210, "percent_of_heat": 2.0}, {"branch": 3, "at": "q = (1/11, 1/11, 1/7)", "equivalent_wavevectors": 8, "frequency_cm-1": 50, "speed_km_per_s": 5.0, "lifetime_ps": 61, "percent_of_heat": 1.9}, {"branch": 3, "at": "q = (1/11, 0, 2/7)", "equivalent_wavevectors": 8, "frequency_cm-1": 54, "speed_km_per_s": 4.7, "lifetime_ps": 77, "percent_of_heat": 1.9}, {"branch": 3, "at": "q = (1/11, 1/11, 0)", "equivalent_wavevectors": 4, "frequency_cm-1": 39, "speed_km_per_s": 4.6, "lifetime_ps": 100, "percent_of_heat": 1.6}], "heat_capacity_weighted_anharmonic_linewidth_percent_of_frequency": 0.84, "cubic_forces_at_classical_thermal_displacements_percent_of_harmonic": 17, "four_phonon_percent_of_heat_carrying_phonons_scattering": 7, "tunnelling_percent_of_conductivity": 0}, "structure": {"cell": {"a": 5.311, "c": 10.399}, "sites": [["Zn", "2a", 0, 0, 0], ["Ga", "2b", 0, 0, 0.5], ["Ga", "2c", 0, 0.5, 0.25], ["S", "8g", 0.241, 0.2503, 0.6301]], "relaxed_in": "r²SCAN", "starting_structure": "a calculated one from the Materials Project"}, "ground_state": {"method": "r²SCAN", "program": "dft", "energy_above_hull_meV_per_atom": 0, "magnetic_order": "none"}, "notes_on_the_results": {"notes": ["The conductivity would be 8% higher without four-phonon scattering, and unchanged in the relaxation-time approximation.", "Our own correction for the longest sound waves, which phono3py's mesh samples poorly, gives 11% of the conductivity.", "By the fitted force constants, the lowest optical mode at Γ is 110 cm⁻¹, moving the atoms mostly perpendicular to c, with 39% of its kinetic energy on Zn, 31% on S and 30% on Ga (26% on Ga2); and the lowest mode of the waves that double the cell, at q = (1/2, 0, 1/2), is 63 cm⁻¹, with 46% of its kinetic energy on Ga (28% on Ga2 and 18% on Ga1), 31% on S and 23% on Zn.", "A separate calculation of its harmonic spectrum, by frozen waves, found no imaginary mode at its own wavevectors."]}, "run_times": {"this_property": ["Drawing of randomly displaced supercells: 1 s on 4 vCPUs (AMD EPYC).", "r²SCAN single point, 52 runs: from 7 s (35 atoms, 12 k-points) to 15 s (35 atoms, 24 k-points) on 16 vCPUs (AMD EPYC), summing to 8.4 min.", "r²SCAN single point, 158 runs: from 8 s (21 atoms, 12 k-points) to 46 s (35 atoms, 9 k-points) on 4 vCPUs (AMD EPYC), summing to 44 min.", "r²SCAN DFPT permittivity and Born charges with their ground state (7 atoms, 5×5×5 k-mesh, further k-points of its own for the field's response): 11 s on 16 vCPUs (AMD EPYC).", "phono3py and FourPhonon, phonon Boltzmann transport with three-phonon scattering and randomly sampled four-phonon processes, after a fit of force constants to given forces (7 atoms, 1,694 three-phonon q-points): 5.1 min on 16 vCPUs (Intel Xeon).", "Together these used 6.6 vCPU-hours."]}}